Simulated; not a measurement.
{"formula": "Mg2CdWN4", "space_group": "Pmn2_1", "property": "band gap", "method": {"name": "HSE06, without phonons or spin–orbit coupling, but for the values that name the coupling", "program": "dft", "known_error": "In our tests on 150 semiconductors to which it gave 1 to 4 eV, HSE06 missed the measured gap by 0.3 eV on average, and was up to about 1 eV too narrow in ionic ones."}, "notes": ["The change that spin–orbit coupling makes to the gap is from HSE06 made self-consistent with it.", "Coordinates of k are in the reciprocal axes of the conventional cell."], "structure": {"cell": {"a": 6.88, "b": 5.828, "c": 5.443}, "sites": [["Mg", "4b", 0.2477, 0.1684, 0], ["Cd", "2a", 0, 0.3353, 0.5002], ["W", "2a", 0, 0.6768, 0.0052], ["N", "2a", 0, 0.3643, 0.9185], ["N", "2a", 0, 0.7009, 0.3457], ["N", "4b", 0.2191, 0.8289, 0.8835]], "relaxed_in": "r²SCAN", "starting_structure": "a calculated one from the Alexandria database"}, "values": {"band_gap_eV": 3.57, "gap_type": "indirect", "valence_top_at": "zone-boundary point k = (0.5, 0, 0.5)", "conduction_bottom_at": "Γ", "least_direct_gap_eV": 3.93, "least_direct_gap_at": "Γ", "band_gap_with_spin_orbit_eV": 3.56, "least_direct_gap_with_spin_orbit_eV": 3.93}, "ground_state": {"method": "r²SCAN", "program": "dft", "energy_above_hull_meV_per_atom": 45, "band_gap_eV": 2.88, "band_gap_with_spin_orbit_eV": 2.87, "magnetic_order": "none"}, "run_times": {"this_property": ["HSE06 single point with band energies, 2 runs (16 atoms): 34 s (3×3×3 k-mesh, bands at 2 k-points) and 48 s (54 k-points, bands at 6 k-points) on 16 vCPUs (Intel Xeon).", "HSE06+SOC single point with band energies (16 atoms, 3×3×3 k-mesh, bands at 2 k-points): 65 s on 16 vCPUs (AMD EPYC).", "Together these used 39 vCPU-minutes."]}}